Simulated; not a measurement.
{"formula": "NaTlMgCl6", "space_group": "P-31c", "property": "band gap", "method": {"name": "HSE06, without phonons or spin–orbit coupling, but for the values that name the coupling", "program": "dft", "known_error": "In our tests on 150 semiconductors to which it gave 1 to 4 eV, HSE06 missed the measured gap by 0.3 eV on average, and was up to about 1 eV too narrow in ionic ones."}, "notes": ["The change that spin–orbit coupling makes to the gap is from HSE06 made self-consistent with it.", "Coordinates of k are in the reciprocal axes of the conventional cell."], "values": {"band_gap_eV": 3.74, "gap_type": "direct", "valence_top_at": "Γ", "conduction_bottom_at": "Γ", "least_direct_gap_eV": 3.74, "band_gap_with_spin_orbit_eV": 3.74, "least_direct_gap_with_spin_orbit_eV": 3.74}, "structure": {"cell": {"a": 6.503, "c": 12.1}, "sites": [["Na", "2b", 0, 0, 0], ["Tl", "2c", "1/3", "2/3", 0.25], ["Mg", "2d", "2/3", "1/3", 0.25], ["Cl", "12i", 0.0121, 0.361, 0.6306]], "relaxed_in": "r²SCAN+rVV10", "starting_structure": "a calculated one from the Alexandria database"}, "ground_state": {"method": "r²SCAN+rVV10", "program": "dft", "energy_above_hull_meV_per_atom": 0, "band_gap_eV": 2.88, "band_gap_with_spin_orbit_eV": 2.89, "magnetic_order": "none"}, "notes_on_the_results": {"notes": ["The valence bands are as high at a point near k = (0.25, 0.25, 0.5), to within 0.01 eV."]}, "run_times": {"this_property": ["HSE06 single point with band energies, 2 runs (18 atoms): 24 s (12 k-points, bands at 2 k-points) and 53 s (32 k-points, bands at 3 k-points) on 16 vCPUs (Intel Xeon).", "HSE06+SOC single point with band energies (18 atoms, 12 k-points, bands at 2 k-points): 93 s on 32 vCPUs (Intel Xeon).", "Together these used 70 vCPU-minutes."]}}